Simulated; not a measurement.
{"series": "C at the asymmetric 52.2° boundary (3 -4 0)/(2 -11 10) (Σ75) of NiAl (CsCl type)", "what_changes": "the coverage", "about": "These values are gathered from the members' own records, and the series may have further members that aren't given here. A pair of members is compared in the methods that have both. The methods disagree on it if two put it in opposite orders, each by more than any stated margin, and it's otherwise too close to tell if one is within that margin. Signs are counted likewise. A percentage is null where the mean size is within the margin. Agreement between methods doesn't show that they're right.", "quantities": [{"quantity": "the added specific resistance at 300 K, in fΩ m²", "methods_and_checks": ["Plane-wave DFT, of one flat boundary in a small repeat, which r²SCAN relaxed from learned potentials' proposals. Clean, it has about 0.72 fΩ m² in r²SCAN. A resistance is from the Landauer transmission, and leaves out the perfect crystals' ballistic one. We found no usable measurement of what a known amount of an impurity adds to a boundary's resistance. On elemental metals' clean boundaries this method missed its lab check, as in earlier studies, since real polycrystals resisted up to several times as much. These energies haven't been compared with measurements."], "members": [{"member": "1.63 per nm²", "note": "The host has changed its form, which the added resistance includes. With the guests taken out again, r²SCAN relaxes it to 0.43 eV a repeat above the clean form, where it has 0.705 fΩ m² against the clean form's 0.723. Of the clean boundary. In r²SCAN, PBEsol and LAK: a crystal's potential in the slab strays from its bulk's by over 0.15 eV somewhere, so the slab may be too short.", "r²SCAN": 0.049, "PBEsol": 0.053, "LAK": 0.036}, {"member": "3.25 per nm²", "note": "The host has changed its form, which the added resistance includes. With the guests taken out again, r²SCAN relaxes it to 0.35 eV a repeat above the clean form, where it has 0.691 fΩ m² against the clean form's 0.723. Of the clean boundary. In r²SCAN, PBEsol and LAK: a crystal's potential in the slab strays from its bulk's by over 0.15 eV somewhere, so the slab may be too short.", "r²SCAN": 0.119, "PBEsol": 0.125, "LAK": 0.098}, {"member": "4.88 per nm²", "note": "The host has changed its form, which the added resistance includes. With the guests taken out again, r²SCAN relaxes it to 1.34 eV a repeat above the clean form, where it has 0.776 fΩ m² against the clean form's 0.723. Fewer than two of the independent searches ended on a form that r²SCAN puts within 0.03 J/m² of this one, so a lower one may well exist. Of the clean boundary. In r²SCAN, PBEsol and LAK: a crystal's potential in the slab strays from its bulk's by over 0.15 eV somewhere, so the slab may be too short.", "r²SCAN": 0.26, "PBEsol": 0.259, "LAK": 0.248}], "agreement": {"margin": 0.01, "all methods": {"on_each_member's_sign": {"agree": 3, "disagree": 0}, "on_each_pair's_order": {"agree": 3, "disagree": 0}}, "PBEsol against r²SCAN": {"on_each_member's_sign": {"agree": 3, "disagree": 0}, "on_each_pair's_order": {"agree": 3, "disagree": 0}, "mean_difference": 0.003, "mean_absolute_difference_as_percent_of_the_mean_size": 2.6, "mean_absolute_difference_in_changes_between_members_as_percent_of_their_mean_size": 3.3}, "LAK against r²SCAN": {"on_each_member's_sign": {"agree": 3, "disagree": 0}, "on_each_pair's_order": {"agree": 3, "disagree": 0}, "mean_difference": -0.0153, "mean_absolute_difference_as_percent_of_the_mean_size": 10.7, "mean_absolute_difference_in_changes_between_members_as_percent_of_their_mean_size": 4.3}}}, {"quantity": "the segregation energy from the bulk, in eV for each guest, which favours the boundary if negative", "methods_and_checks": ["Plane-wave DFT, of one flat boundary in a small repeat, which r²SCAN relaxed from learned potentials' proposals. Clean, it has about 0.72 fΩ m² in r²SCAN. A resistance is from the Landauer transmission, and leaves out the perfect crystals' ballistic one. We found no usable measurement of what a known amount of an impurity adds to a boundary's resistance. On elemental metals' clean boundaries this method missed its lab check, as in earlier studies, since real polycrystals resisted up to several times as much. These energies haven't been compared with measurements."], "members": [{"member": "1.63 per nm²", "note": "The host has changed its form, which the added resistance includes. With the guests taken out again, r²SCAN relaxes it to 0.43 eV a repeat above the clean form, where it has 0.705 fΩ m² against the clean form's 0.723. Of the clean boundary. In r²SCAN, PBEsol and LAK: a crystal's potential in the slab strays from its bulk's by over 0.15 eV somewhere, so the slab may be too short.", "r²SCAN": -2.0, "PBEsol": -1.9, "RPBE": -1.66}, {"member": "3.25 per nm²", "note": "The host has changed its form, which the added resistance includes. With the guests taken out again, r²SCAN relaxes it to 0.35 eV a repeat above the clean form, where it has 0.691 fΩ m² against the clean form's 0.723. Of the clean boundary. In r²SCAN, PBEsol and LAK: a crystal's potential in the slab strays from its bulk's by over 0.15 eV somewhere, so the slab may be too short.", "r²SCAN": -1.95, "PBEsol": -1.86, "RPBE": -1.65}, {"member": "4.88 per nm²", "note": "The host has changed its form, which the added resistance includes. With the guests taken out again, r²SCAN relaxes it to 1.34 eV a repeat above the clean form, where it has 0.776 fΩ m² against the clean form's 0.723. Fewer than two of the independent searches ended on a form that r²SCAN puts within 0.03 J/m² of this one, so a lower one may well exist. Of the clean boundary. In r²SCAN, PBEsol and LAK: a crystal's potential in the slab strays from its bulk's by over 0.15 eV somewhere, so the slab may be too short.", "r²SCAN": -2.0, "PBEsol": -1.86, "RPBE": -1.69}], "agreement": {"margin": 0.1, "all methods": {"on_each_member's_sign": {"agree": 3, "disagree": 0}, "on_each_pair's_order": {"agree": 0, "disagree": 0, "too_close_to_tell": 3}}, "PBEsol against r²SCAN": {"on_each_member's_sign": {"agree": 3, "disagree": 0}, "on_each_pair's_order": {"agree": 0, "disagree": 0, "too_close_to_tell": 3}, "mean_difference": 0.11, "mean_absolute_difference_as_percent_of_the_mean_size": 5.5, "mean_absolute_difference_in_changes_between_members_as_percent_of_their_mean_size": null}, "RPBE against r²SCAN": {"on_each_member's_sign": {"agree": 3, "disagree": 0}, "on_each_pair's_order": {"agree": 0, "disagree": 0, "too_close_to_tell": 3}, "mean_difference": 0.317, "mean_absolute_difference_as_percent_of_the_mean_size": 16.0, "mean_absolute_difference_in_changes_between_members_as_percent_of_their_mean_size": null}}}]}